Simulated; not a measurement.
{"formula": "KTi2Br8", "space_group": "P-1", "property": "magnetic ground state among collinear orders", "method": {"name": "r²SCAN+U+rVV10 (U = 1.4 eV on Ti)", "program": "dft", "known_error": "On oxides and halides with a U in our tests, it told rightly whether a magnet has a net moment or is an antiferromagnet in 158 of 184, missed measured ordered moments by 0.3 μB on average, and gave an order to 10 of 11 that really have none. Its competing phases and elements may have used any of our builds. Put on one zero, their energies agreed within 0.13 meV per atom in nine of ten, but about one magnetic run in fifty ended in another state."}, "notes": ["The moments are spins alone, and a site's is that within a sphere whose radius is about 0.4 of its atom's shortest bond.", "A label such as Ti2 counts that element's sites, in the structure's order.", "In our tests on five chlorides and bromides, the gap in r²SCAN with a U was up to 1.5 eV too narrow.", "A U can give moments to a compound with one d electron that really has none, as it does the metal SrVO₃, and VO₂, whose ions really pair.", "With a U, an order of the d orbitals can distort a crystal far more than it really does."], "caution": "Some of these results are doubtful; see the notes after them.", "values": {"magnetic_order": "antiferromagnetic", "kind_of_order_is_decided_in_this_method": false, "net_moment_μB_per_formula_unit": 0.0, "site_moments_μB": {"Ti2": [0.84, -0.84]}}, "structure": {"cell": {"a": 6.865, "b": 7.902, "c": 14.637, "alpha": 97.79, "beta": 91.83, "gamma": 103.54}, "sites": [["K", "2i", 0.0503, 0.3395, 0.3503], ["Ti", "2i", 0.1173, 0.7978, 0.0888], ["Ti", "2i", 0.2567, 0.2467, 0.6134], ["Br", "2i", 0.0893, 0.7547, 0.4374], ["Br", "2i", 0.2164, 0.5941, 0.17], ["Br", "2i", 0.2256, 0.0802, 0.1734], ["Br", "2i", 0.2286, 0.2805, 0.9392], ["Br", "2i", 0.266, 0.7937, 0.9482], ["Br", "2i", 0.3028, 0.0227, 0.705], ["Br", "2i", 0.3533, 0.5248, 0.7199], ["Br", "2i", 0.412, 0.2373, 0.4679]], "relaxed_in": "r²SCAN+U+rVV10 (U = 1.4 eV on Ti)", "starting_structure": "a calculated one from the Alexandria database"}, "ground_state": {"method": "r²SCAN+U+rVV10", "program": "dft", "energy_above_hull_meV_per_atom": 96}, "notes_on_the_results": {"notes": ["By their coarse meshes of k-points, the list's energies can be several meV off.", "The crystal's relaxation began in space group P-3m1 with 11 atoms in the primitive cell, and didn't keep that symmetry.", "Spins are parallel out to 6.02 Å, and opposed in all of the Ti2–Ti2 pairs at 6.38 Å and in all at 6.86 Å. The spins form alternating (1 −1 0) layers, 5.7 Å apart.", "This is the lowest state found from 27 collinear starts. The list's distances and energies, per magnetic atom, are from rougher runs with fewer k-points, on one structure from earlier in the search, far from the final one. With the two compared states relaxed and with the full k-points, this state lies 281 meV per magnetic atom below parallel spins. The list leaves out further states, from +32 up. The atoms that count as magnetic here are half of the Ti.", "This order ends lower than in the list, after a relaxation that strains the crystal by up to 4.1% and shifts atoms by up to 1.52 Å.", "A start with parallel spins that is relaxed from this order's structure ends level with it. So the larger difference holds a change of structure, and isn't only a coupling of the spins.", "Parallel spins stay a metal, where this order has a gap. They may have missed a filling of the orbitals that would give them one too, so the difference between the two may not be a coupling of the spins.", "The electrons with a U may settle in several states, and this is the lowest that a search found in this cell. The orbitals with a U have less symmetry than the starting structure, and the atoms were free to follow. A run that starts from free atoms' orbitals, with high parallel spins, ends instead in a metal. That lies 17 meV per atom above the lowest state that a search of the orbitals finds, with both on a starting guess that a learned potential had relaxed and DFT hadn't."]}}